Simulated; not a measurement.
{"formula": "K2Al2O3F2", "space_group": "C2/m", "property": "dielectric response", "method": {"name": "r²SCAN perturbation theory, at 0 K", "program": "dft", "known_error": "In our tests against measurements, in r²SCAN, electronic permittivities of main-group and closed-shell compounds were typically 4% too high (65 crystals), and static ones under 20 were 4% off (85, mostly measured at room temperature)."}, "notes": ["The indices and the reflectance, at normal incidence, hold well below the gap and above the vibrations, and the polarisability is by Clausius and Mossotti's relation. A single permittivity is a mean over directions, and the single index and the reflectance follow from the mean electronic permittivity. The principal indices are listed lowest first, and the birefringence is their spread.", "Tensors have x along a and y in the plane of a and b, and a Born tensor is that of the atom at its site's listed position, with a row for each direction of the field. An element's sites are numbered in the structure's order.", "The listed frequencies are harmonic, at Γ and transverse, with each degenerate set given once. Stability away from Γ wasn't calculated.", "The remaining notes are on the crystal's structure and ground state.", "The gap in r²SCAN is typically 20 to 30% too narrow, by our tests."], "structure": {"cell": {"a": 11.251, "b": 8.147, "c": 6.087, "beta": 91.72}, "sites": [["K", "4i", 0.1002, 0, 0.7421], ["K", "4i", 0.3387, 0, 0.3311], ["Al", "8j", 0.1257, 0.2982, 0.1468], ["O", "4e", 0.25, 0.25, 0], ["O", "4g", 0, 0.2363, 0], ["O", "4i", 0.3762, 0, 0.7646], ["F", "8j", 0.1318, 0.1834, 0.388]], "relaxed_in": "r²SCAN", "starting_structure": "a calculated one from the Materials Project"}, "values": {"static_permittivity": 7.72, "electronic_permittivity": 2.2, "ionic_permittivity": 5.51, "refractive_index": 1.48, "principal_refractive_indices": [1.48, 1.485, 1.488], "birefringence": 0.009, "reflectance_below_the_gap": 0.038, "electronic_polarisability_Å3_per_formula_unit": 9.53, "static_permittivity_tensor": [[10.2, 0, 1.19], [0, 7.34, 0], [1.19, 0, 5.64]], "electronic_permittivity_tensor": [[2.22, 0, 0], [0, 2.21, 0], [0, 0, 2.19]], "born_charges_e": [{"site": "K1", "mean": 1.17, "tensor": [[1.13, 0, -0.02], [0, 1.21, 0], [-0.03, 0, 1.17]]}, {"site": "K2", "mean": 1.17, "tensor": [[1.12, 0, -0.01], [0, 1.11, 0], [0.01, 0, 1.28]]}, {"site": "Al", "mean": 2.41, "tensor": [[2.58, 0, 0.02], [-0.1, 2.43, 0.17], [0.01, 0.1, 2.23]]}, {"site": "O1", "mean": -1.7, "tensor": [[-2.17, 0.28, 0.41], [0.31, -1.46, -0.21], [0.39, -0.16, -1.46]]}, {"site": "O2", "mean": -1.67, "tensor": [[-2.13, 0, -0.39], [0, -1.46, 0], [-0.35, 0, -1.42]]}, {"site": "O3", "mean": -1.67, "tensor": [[-1.37, 0, -0.01], [0, -2.19, 0], [-0.03, 0, -1.47]]}, {"site": "F", "mean": -1.05, "tensor": [[-0.86, 0.02, -0.01], [0.03, -1.03, 0.27], [0, 0.26, -1.27]]}], "infrared_active_frequencies_cm-1": [31, 51, 82, 91, 91, 107, 136, 149, 163, 169, 204, 235, 259, 267, 308, 342, 362, 373, 405, 552, 560, 650, 664, 925, 927, 975, 984], "permittivity_that_each_adds": [0.35, 0.55, 0.05, 1.03, 0.88, 0.46, 0.33, 0.38, 0.27, 0.1, 0.06, 0.0, 0.03, 0.0, 0.02, 0.15, 0.15, 0.12, 0.07, 0.08, 0.12, 0.02, 0.04, 0.08, 0.12, 0.0, 0.04], "other_optical_frequencies_cm-1": [80, 85, 87, 95, 105, 139, 148, 148, 169, 199, 213, 237, 280, 291, 317, 334, 423, 512, 631, 646, 676, 684, 926, 953], "highest_polar_longitudinal_frequency_cm-1": 1022}, "ground_state": {"method": "r²SCAN", "program": "dft", "energy_above_hull_meV_per_atom": 23, "magnetic_order": "none"}, "notes_on_the_results": {"notes": ["Of the 5.51 that the ions add to the mean permittivity, 1.03 comes from the vibration at 91 cm⁻¹ (kinetic energy 71% K and 20% O), 0.88 from that at 91 cm⁻¹ (78% K and 11% F) and 0.55 from that at 51 cm⁻¹ (64% O, 18% K and 12% F). The lowest vibration that adds 0.1 or more is at 31 cm⁻¹ (55% O, 26% F and 19% K), and adds 0.35. The polar vibrations' mean frequency, weighted by what each adds and taken over inverse squares, is 78 cm⁻¹.", "The lowest optical vibration's kinetic energy is 55% O, 26% F and 19% K, and the highest one's 83% O and 17% Al.", "The structure's symmetry forbids piezoelectricity."]}, "run_times": {"this_property": ["r²SCAN DFPT Γ-point phonons, permittivity and Born charges with their ground state (18 atoms, 32 k-points, further k-points of its own for the field's response): 32 s on 16 vCPUs (AMD EPYC)."]}}